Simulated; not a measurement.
{"formula": "Ba13Sn8Si6As22", "space_group": "I-42m", "property": "point defect", "of": {"defect": "Sn vacancy"}, "method": {"name": "r²SCAN+rVV10 supercell at one k-point, searched from several starting structures in PBEsol, corrected for its size, and set against HSE06's band edges", "program": "VASP 6.6.1, with our DFT code for the band edges and the permittivity, and pydefect 0.10.1 for the correction"}, "notes": ["Charges from +2 to −2 were calculated, in a supercell of 49 atoms whose images lie 12.3 Å apart. There, at one mean-value k-point, away from Γ, VASP relaxed 26 defect structures with PBEsol, and then, with r²SCAN+rVV10, the best at each charge that the defect held. A relaxation stops, often at its first step in the second functional, once it is predicted to gain under 4 meV more in the first or 8 meV in the second, and that gain is counted. One that runs out of steps may have up to 50 meV left. The size correction (after Kumagai and Oba) uses a static permittivity taken as 20 to 23 by axis. In our DFT code's perturbation theory with r²SCAN a polar vibration is too near zero in frequency to fix the permittivity, and that vibration is taken as real and very soft."], "caution": "Some of these results are doubtful; see the notes after them.", "structure": {"cell": {"a": 14.488, "c": 13.624}, "sites": [["Ba", "2a", 0, 0, 0], ["Ba", "8i", 0.1675, 0.1675, 0.326], ["Ba", "16j", 0.1255, 0.367, 0.5844], ["Sn", "16j", 0.0497, 0.2279, 0.8334], ["Si", "4d", 0, 0.5, 0.25], ["Si", "8i", 0.0846, 0.0846, 0.5994], ["As", "4e", 0, 0, 0.2844], ["As", "8g", 0.1868, 0, 0.5], ["As", "8i", 0.1695, 0.1695, 0.9738], ["As", "8i", 0.1791, 0.1791, 0.6981], ["As", "16j", 0.0922, 0.3982, 0.3444]], "relaxed_in": "r²SCAN+rVV10", "starting_structure": "a measured one from the Crystallography Open Database"}, "values": {"host_band_gap_eV": 1.18, "stable_charges": [2, 1, 0, -2], "transition_levels": [{"charges": "+2/+1", "above_valence_band_eV": 0.2, "below_conduction_band_eV": 0.98}, {"charges": "+1/0", "above_valence_band_eV": 0.26, "below_conduction_band_eV": 0.92}, {"charges": "0/-2", "above_valence_band_eV": 0.66, "below_conduction_band_eV": 0.51}], "formation_energy_with_fermi_level_at_valence_band_top_eV": {"+2": 0.82, "+1": 1.02, "0": 1.28, "-1": 2.2, "-2": 2.61}, "formation_energy_with_fermi_level_in_mid_gap_eV": 1.28, "growth_for_these_energies": {"favours_the_defect": "most", "chemical_potentials_from_elements_at_0_K_eV": {"Sn": -0.18}, "in_equilibrium_with": ["solid BaSiAs₂ from Alexandria", "solid Ba₃Sn₂As₄ from the Materials Project", "solid Ba₂SiAs₄ from our own calculations"]}, "opposite_growth": {"chemical_potentials_from_elements_at_0_K_eV": {"Sn": 0.0}, "in_equilibrium_with": ["elemental Sn"], "adds_to_formation_energy_eV": 0.19}, "unpaired_electrons": {"+2": 0, "+1": 1, "0": 0, "-2": 0}, "capture_of_a_carrier": {"charge_before": -1, "captures": "electron", "zero_phonon_line_eV": 0.77, "relaxation_energy_eV": 0.17, "mean_phonon_energy_meV": 15, "huang_rhys_factor": 11.1, "classical_barrier_to_nonradiative_capture_eV": 0.54, "emission_peak_if_radiative_eV": 0.6, "emission_width_at_300_K_eV": 0.22}}, "ground_state": {"method": "r²SCAN+rVV10", "program": "our DFT code", "energy_above_hull_meV_per_atom": 0, "magnetic_order": "none"}, "notes_on_the_results": {"notes": ["Aligned by the mean electrostatic potential, HSE06's valence-band top lies 0.15 eV below r²SCAN+rVV10's, and its conduction-band bottom 0.12 eV above r²SCAN+rVV10's, whose gap is 0.90 eV with the supercell's settings. These values leave out spin–orbit coupling, which narrows the ground state's gap by 0.02 eV. Unless it is said below, a deep level stays put while those edges move, so its depth changes by that edge's shift.", "The level (0/−2) takes more than one electron at once (negative U), and there the charge −1 lies 0.26 eV higher.", "At a charge of −2, its 3 nearest As (at first 2.72 Å away) move by up to 0.2 Å outwards and 0.1 Å inwards. At a charge of 0, one As atom nearby moves 1.1 Å towards the site, and then has 1 As at 2.48 Å and 1 Sn at 2.68 Å. At a charge of +1, with one unpaired electron and 52% of the atoms' spin on one Sn, one As atom nearby moves 2.6 Å, into the empty site, and then has 2 As at 2.43 to 2.49 Å. At a charge of +2, one As atom nearby moves 2.4 Å, into the empty site, and then has 2 As at 2.47 Å.", "At a charge of −1 the defect can capture an electron from the conduction-band bottom, which frees 0.77 eV. The atoms then move, by 4.2 amu^½ Å in mass-weighted distance, and give 0.17 eV to phonons, so the emission peaks at 0.60 eV. Of that relaxation, 0.05 eV is the correction for the cell's size, mostly for the ions' polarisation beyond it. The motion and its forces are only those within the cell. By the forces that set off that motion, the phonons' mean energy is 15 meV, and so the Huang–Rhys factor is 11. That makes the band 0.12 eV wide at half its height in the cold, and 0.22 eV at 300 K. The two states' parabolas cross 0.54 eV up, which is the classical barrier to capture without light. Any error in HSE06's gap passes into these energies. This capture is at the level (−1/−2), 0.40 eV above the valence-band top and 0.77 eV below the conduction-band bottom. That isn't among the levels above, since the state at a charge of −1 misses being stable by 0.26 eV where it comes nearest. In that state, with one unpaired electron and 45% of the atoms' spin on one As, its 3 nearest As (at first 2.72 Å away) move by up to 0.2 Å outwards and 0.1 Å inwards. Stiff modes rule the phonons' mean energy, so the Huang–Rhys factor is a lower bound. In our tests in GaN, this method's emission peaks were 0.15 to 0.9 eV too low.", "At a charge of 0 or above, the vacancy's holes can bond the anions around it in many ways. So further starting structures brought those anions together, or moved one towards the empty site. The most promising new structures, if any, were also relaxed in r²SCAN+rVV10, and count where it finds them clearly lower. A still lower one isn't ruled out. That near the valence-band top, and at so high a charge, (+2/+1) may not lie in the gap at all, given the error of the correction for the cell's size.", "The charge +1 is stable by only 0.03 eV, which is within this method's error, so it may not be stable at all. Only the nearest neighbours are listed, so longer bonds may be left out.", "The remaining notes are on the crystal's structure and ground state.", "At its size, the gap in r²SCAN+rVV10 is typically 20 to 40% too narrow, by our tests, and can be under half the real one."], "on_the_method": {"known_error": "This sort of defect wasn't checked systematically, but donors' levels deeper than 0.1 eV were 0.4 eV from measured ones on average, and anion vacancies' 0.6 eV; formation energies were 0.5 eV off for Schottky and Frenkel pairs, nearly all in halides, and a like calculation of neutral oxygen vacancies was 0.8 eV off."}}, "run_times": {"this_property": ["Our DFT code, r²SCAN single point (49 atoms, 2×2×2 k-mesh): 42 s on 4 vCPUs (AMD EPYC).", "Our DFT code, r²SCAN single point (49 atoms, 3×3×3 k-mesh): 23 s on 16 vCPUs (AMD EPYC).", "Our DFT code, r²SCAN single point with band energies, 4 runs (49 atoms): from 41 s (3×3×3 k-mesh, bands at 4 k-points) to 87 s (2×2×2 k-mesh, bands at 30 k-points) on 16 vCPUs, summing to 4.3 min.", "Our DFT code, HSE06 single point with band energies (49 atoms, 4 k-points, bands at 1 k-point): 15 min on 32 vCPUs (Intel Xeon).", "Our DFT code, r²SCAN DFPT Γ-point phonons, permittivity and Born charges with their ground state (49 atoms, 3×3×3 k-mesh, further k-points of its own for the field's response): 40 min on 16 vCPUs (Intel Xeon).", "Our DFT code, r²SCAN DFPT Γ-point phonons with their ground state (49 atoms, 4×4×4 k-mesh): 44 min on 16 vCPUs (Intel Xeon).", "pydefect, finite-size charge corrections, 24 runs: 2 to 4 s each on 4 vCPUs, summing to 51 s.", "Its runs, timed or not, include those on the perfect crystal, and any on an element, but not those behind its hull of competing phases."]}}